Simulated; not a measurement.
{"formula": "Y2Ru5Al9", "space_group": "I4/mmm", "property": "relaxed structure and formation energy", "method": {"name": "r²SCAN", "program": "dft", "known_error": "On alloys and other crystals with few anions or none in our tests, it missed measured formation enthalpies by 0.05 eV per atom and volumes by 1.5% on average. Its competing phases and elements may have used any of our builds. Put on one zero, their energies agreed within 0.13 meV per atom in nine of ten, but about one magnetic run in fifty ended in another state."}, "notes": ["A learned potential took the relaxation's first steps, and DFT finished it. No distortion of lower symmetry was looked for, except any that an order of spins or orbitals brings, so the crystal may be unstable against one.", "The hull is built from a list of measured and predicted phases of these elements, in the same method. Most of those were relaxed by a learned potential and then loosely by DFT, which in a few left the potential's cell as it was.", "In our tests the cohesive energies of 22 transition metals missed by 0.4 eV per atom on average, and a compound carries its elements' errors in proportion.", "The states at the Fermi level are averaged over about 0.1 eV.", "A label such as Ru1 counts that element's sites, in the structure's order.", "The formation energy is relative to hcp Y (ferromagnetic in r²SCAN, unlike the real metal; the moments lower that metal by about 40 meV per Y atom), hcp Ru and fcc Al.", "Our list of phases has no other structure of this formula, so none was compared."], "values": {"formation_energy_eV_per_atom": -0.727, "energy_above_hull_meV_per_atom": 4, "cohesive_energy_eV_per_atom": 5.23, "band_gap_eV": 0.0, "states_at_fermi_level_per_eV_per_atom": 0.16, "unenhanced_sommerfeld_coefficient_mJ_per_K2_per_mol_of_atoms": 0.38, "density_g_per_cm3": 6.11, "volume_Å3_per_atom": 15.73, "magnetic_order": "none", "dimensions_of_bonding": 3, "is_polar": false, "nearest_neighbours_Å": {"Ru–Al": 2.44, "Y–Al": 2.98}, "neighbours": {"Y": "10 Al (8 at 2.98 and 2 at 3.07 Å) and 4 Ru (2 at 3.07 and 2 at 3.33 Å)", "Ru1": "8 Al at 2.72 Å and 4 Y at 3.07 Å [cuboctahedron]", "Ru2": "8 Al at 2.56 Å, 4 Ru at 3.20 Å and 2 Y at 3.33 Å", "Ru3": "9 Al (1 at 2.44, 4 at 2.55 and 4 at 2.87 Å) and 4 Ru at 3.20 Å", "Al1": "2 Ru at 2.44 Å (180° apart), 4 Y at 3.07 Å and 8 Al at 3.22 Å", "Al2": "5 Ru at 2.55 to 2.87 Å, 4 Al (2 at 2.59, 1 at 2.72 and 1 at 3.22 Å) and 2 Y at 2.98 Å"}, "lowest_mixture_of_other_formulas": [{"formula": "Ru2Al3", "space_group": "I4/mmm", "share_of_atoms": 0.625, "formation_energy_eV_per_atom": -0.766, "structure_is_from": "the Materials Project"}, {"formula": "Y2RuAl3", "space_group": "P6_3/mmc", "share_of_atoms": 0.375, "formation_energy_eV_per_atom": -0.673, "structure_is_by_analogy": true}], "energy_above_that_mixture_meV_per_atom": 4}, "structure": {"cell": {"a": 6.148, "c": 13.316}, "sites": [["Y", "4c", 0, 0.5, 0], ["Ru", "2a", 0, 0, 0], ["Ru", "4d", 0, 0.5, 0.25], ["Ru", "4e", 0, 0, 0.3167], ["Al", "2b", 0, 0, 0.5], ["Al", "16m", 0.2108, 0.2108, 0.1511]], "relaxed_in": "r²SCAN", "before_relaxation": {"source": "a calculated one, made by putting other elements into a structure from the Materials Project or the Crystallography Open Database and relaxing it with the learned potential PET-OMat", "space_group": "I4/mmm", "cell": {"a": 6.183, "c": 13.439}, "sites": [["Y", "4c", 0, 0.5, 0], ["Ru", "2a", 0, 0, 0], ["Ru", "4d", 0, 0.5, 0.25], ["Ru", "4e", 0, 0, 0.3181], ["Al", "2b", 0, 0, 0.5], ["Al", "16m", 0.2109, 0.2109, 0.1507]]}}, "notes_on_the_results": {"notes": ["No lower state came from starting with parallel spins."]}, "run_times": {"relaxation_and_ground_state": ["The learned potential PET-MAD, first guess at the structure, which DFT may not use (16 atoms): 11 s on 4 vCPUs (AMD EPYC).", "r²SCAN single point, 5 runs (16 atoms): from 10 s (147 k-points, light settings) to 19 s (392 k-points) on 4 vCPUs (AMD EPYC), summing to 76 s.", "r²SCAN relaxation (16 atoms, 147 k-points, 5 steps): 8 s on 16 vCPUs (AMD EPYC).", "r²SCAN single point with band energies (16 atoms, 200 k-points, bands at 99 k-points): 10 s on 16 vCPUs (AMD EPYC).", "Together these used 11 vCPU-minutes."]}}